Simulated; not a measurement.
{"formula": "BaCaZnO3", "space_group": "Cmcm", "property": "elastic stiffness", "method": {"name": "r²SCAN, from the stresses under strains of about 1% with the atoms relaxed, at 0 K", "program": "dft", "known_error": "In our tests of r²SCAN on semiconductors and insulators without moments, the bulk modulus was typically 6% from the measured one (167 crystals), and the shear modulus 4%, mostly too high (57)."}, "notes": ["The constants are the independent ones, in Voigt's notation, with x along a and y in the plane of a and b.", "The remaining notes are on the crystal's structure and ground state.", "The gap in r²SCAN is typically 20 to 30% too narrow, by our tests."], "values": {"bulk_modulus_GPa": null, "shear_modulus_GPa": null, "young_modulus_GPa": null, "poisson_ratio": null, "elastically_stable": false, "elastic_constants_GPa": {"C11": 182, "C12": 56.4, "C13": 50.9, "C22": 151, "C23": 22.7, "C33": 80.7, "C44": -20.0, "C55": 58.8, "C66": 40.6}, "density_g_per_cm3": 5.11}, "structure": {"cell": {"a": 3.517, "b": 11.813, "c": 9.103}, "sites": [["Ba", "4c", 0, 0.254, 0.25], ["Ca", "4a", 0, 0, 0], ["Zn", "4c", 0, 0.5268, 0.25], ["O", "4c", 0, 0.9373, 0.25], ["O", "8f", 0, 0.3779, 0.5789]], "relaxed_in": "r²SCAN", "starting_structure": "a calculated one from the Alexandria database"}, "ground_state": {"method": "r²SCAN", "program": "dft", "energy_above_hull_meV_per_atom": 86, "magnetic_order": "none"}, "notes_on_the_results": {"notes": ["The crystal is mechanically unstable, and has no moduli: the strain ε₄ lowers its energy."]}, "run_times": {"this_property": ["r²SCAN relaxation in a fixed cell for the elastic constants, 7 runs (12 atoms, 120 k-points): from 5 s (2 steps) to 13 s (4 steps) on 16 vCPUs, summing to 74 s."]}}